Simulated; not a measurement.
{"material": "amorphous Sb₂₂Ge₂₁As₁₉Se₃₈", "nominal_atomic_percent": {"As": 19.0, "Ge": 21.0, "Sb": 22.0, "Se": 38.0}, "how_its_cells_were_made": "A learned potential (a NEP) cooled 6 melts of about 100 atoms (starting temperature 1200 K) at 0.7 K/ps, under 0.3 GPa, and another, PET-MAD, annealed them. VASP, in r²SCAN+rVV10 without spin, then relaxed each glass's atoms and volume at 0 K. The melts were cooled under a load, which was chosen to bring six trial glasses near their measured densities. So fast a quench leaves more disorder than a real glass has, and the composition may really crystallise or unmix.", "cell": "Number 3 of 6. One cell's values scatter about the glass's.", "atoms_in_the_cell": {"As": 19, "Ge": 21, "Sb": 21, "Se": 37}, "structure": {"method": "A learned potential's quench, last relaxed in r²SCAN+rVV10 by our DFT code.", "cubic_cell_side_angstrom": 13.994, "positions_angstrom": {"As": [[4.46, 6.15, 8.64], [1.01, 13.59, 2.09], [11.17, 2.44, 2.81], [11.94, 4.29, 7.25], [3.27, 3.92, 12.2], [12.94, 1.15, 5.34], [8.53, 5.63, 13.22], [13.24, 5.76, 3.67], [8.05, 10.78, 11.66], [11.72, 11.82, 7.29], [1.68, 12.31, 0.11], [9.06, 0.74, 6.16], [10.17, 13.97, 12.44], [10.22, 11.81, 11.18], [1.72, 5.95, 7.2], [9.32, 7.22, 11.57], [2.92, 10.76, 4.33], [10.57, 4.64, 0.32], [10.21, 1.04, 8.35]], "Ge": [[0.09, 9.34, 5.87], [2.89, 9.24, 2.4], [10.01, 12.64, 8.86], [11.12, 13.54, 5.55], [3.2, 9.67, 8.34], [13.72, 5.44, 8.56], [6.23, 5.31, 7.09], [0.66, 4.47, 12.57], [6.89, 12.87, 12.18], [3.8, 6.3, 12.2], [7.48, 4.51, 11.23], [0.8, 7.04, 5.1], [5.12, 3.78, 0.08], [2.11, 2.36, 8.74], [13.55, 12.31, 12.87], [3.15, 13.0, 3.24], [12.22, 0.07, 1.88], [4.61, 12.2, 9.85], [11.06, 5.76, 10.73], [2.19, 9.56, 13.0], [10.53, 9.73, 6.79]], "Sb": [[9.42, 6.29, 3.04], [11.83, 7.92, 2.92], [9.43, 3.09, 4.8], [5.75, 13.39, 2.42], [10.26, 8.93, 13.5], [1.08, 5.99, 1.68], [3.1, 0.24, 12.87], [7.59, 7.79, 4.72], [0.04, 11.54, 3.67], [1.39, 3.03, 2.17], [0.65, 13.21, 6.01], [6.5, 0.79, 10.35], [5.97, 6.84, 10.79], [5.41, 2.76, 4.99], [5.62, 10.85, 5.07], [12.79, 1.79, 7.92], [7.38, 9.99, 9.19], [9.12, 1.89, 10.71], [0.13, 12.13, 9.54], [8.03, 7.67, 0.97], [4.65, 9.05, 0.39]], "Se": [[7.38, 2.47, 3.32], [3.94, 9.91, 10.58], [3.95, 2.49, 1.9], [4.09, 3.38, 10.01], [3.73, 11.83, 7.51], [6.4, 10.87, 2.53], [12.16, 7.38, 0.32], [1.79, 7.41, 11.76], [6.69, 2.98, 7.33], [11.26, 12.35, 3.49], [8.21, 6.66, 6.97], [4.58, 8.17, 7.16], [13.08, 13.99, 11.2], [0.88, 9.19, 8.29], [8.95, 10.03, 5.06], [0.38, 2.29, 13.88], [13.76, 10.42, 11.42], [9.84, 9.11, 8.97], [6.69, 2.45, 12.5], [11.68, 3.99, 12.24], [0.81, 9.28, 1.29], [0.38, 3.66, 10.12], [4.24, 6.44, 0.57], [8.33, 13.54, 13.92], [2.75, 6.96, 3.54], [11.83, 11.94, 0.4], [1.83, 3.65, 6.56], [12.01, 7.98, 6.23], [6.2, 13.39, 5.02], [7.78, 12.31, 8.05], [2.75, 0.43, 5.15], [2.53, 13.5, 10.42], [5.31, 5.38, 4.9], [12.82, 7.12, 9.97], [10.15, 4.67, 8.78], [9.71, 2.47, 0.9], [4.86, 12.29, 13.34]]}}, "density": {"method": "The volume that VASP's r²SCAN+rVV10 gave after the learned potential's quench.", "known_error": "It was about 4% under the measured density in 32 chalcogenide glasses and films.", "g_per_cm3": 5.11}, "thermal_conductivity": {"method": "Calculated by the harmonic theory of Allen and Feldman, in r²SCAN+rVV10 without spin, by our plane-wave PAW DFT code. That relaxed the cell's atoms again at its volume, to 0.003 eV/Å, and found its force constants by perturbation theory, at 300 eV and Γ. They were interpolated to 4×4×4 wavevectors, with the long-ranged forces of the Born charges. A mode's diffusivity sums its couplings to the others by the heat flux, and we gave that sum's delta function a Gaussian's standard deviation of 0.4 meV, which is four spacings of the lower half of the modes. The modes have Bose–Einstein statistics, and the structure is frozen at every temperature. Anharmonicity, the long free paths of sound waves, any electrons' heat and a film's interfaces are left out.", "known_error": "It usually reads low, and it failed its check on changes. For about 35 chalcogenide glasses and films at room temperature, it gave a median of about 0.75 of the measured value, and 0.6 to 1.15 for eight in ten. Most bulk selenides read about 0.7, as did Ge₂Sb₂Te₅, the best-measured film, while one laboratory's films and two Te-rich glasses mostly read high. It followed the changes among bulk Ge–Ga–Se glasses, but among like tellurides it did worse than assuming none. Other temperatures are unchecked, and many such glasses soften or crystallise below 600 K.", "at_300_k_w_per_m_k": 0.164, "along_x_y_and_z_at_300_k_w_per_m_k": [0.164, 0.159, 0.169], "by_temperature_w_per_m_k": {"100 K": 0.149, "150 K": 0.157, "200 K": 0.161, "250 K": 0.163, "300 K": 0.164, "400 K": 0.165, "500 K": 0.165, "600 K": 0.166}}, "dielectric_response": {"method": "Perturbation theory in r²SCAN+rVV10 by our DFT code, on one shifted k-point, with the ions' part from the harmonic modes at Γ. One soft mode can dominate that part in a cell.", "known_error": "These weren't checked against measurements, and defect levels in a quenched cell's gap can inflate them. In 99 chalcogenide cells the electronic constant was a median 6% above that of a method in VASP, and the static one 9%. In this cell, the program warned that the k-points may be too few for this response.", "electronic_dielectric_constant": 14.6, "static_dielectric_constant": 23.5, "mean_born_charges_e": {"As": -0.31, "Ge": 2.1, "Sb": 1.76, "Se": -2.04}}, "run_times": ["r²SCAN+rVV10 relaxation, perturbation theory with a field and Allen–Feldman sums in our DFT code (98 atoms): 947 s on 16 vCPUs (AMD EPYC)."]}